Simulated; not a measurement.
{"formula": "ScCo3C", "space_group": "Pm-3m", "property": "magnetic ground state among collinear orders", "method": {"name": "r²SCAN", "program": "dft", "known_error": "On metals of V to Ni other than oxides and halides in our tests, it told rightly whether a magnet has a net moment or is an antiferromagnet in 82 of 96, made strong magnets' net moments 14% too large on average, and gave moments to 13 of 22 that have no magnetic order. Its competing phases and elements may have used one too. Put on one zero, their energies agreed within 0.13 meV per atom in nine of ten, but about one magnetic run in fifty ended in another state."}, "notes": ["The moments are spins alone, and a site's is that within a sphere whose radius is about 0.4 of its atom's shortest bond.", "The polarisation is averaged over about 0.1 eV.", "Moments that are too large can reverse the polarisation's sign, as they do in iron.", "r²SCAN puts the magnetic metals Cr, Fe and Co too low in energy beside many of their compounds, so one that has been made can seem unstable, most of all where that element is among its competing phases.", "In our tests r²SCAN made most magnetic metals' net moments too large, a few by over half. A weak moment can be several times too large, and even a large one may not be real."], "caution": "Some of these results are doubtful; see the notes after them.", "values": {"magnetic_order": "ferromagnetic", "kind_of_order_is_decided_in_this_method": true, "net_moment_μB_per_formula_unit": 3.2, "magnetisation_T": 0.66, "site_moments_μB": {"Sc": -0.28, "Co": 1.24, "C": 0.05}, "spin_polarisation_at_fermi_level_percent": 28, "list_of_orders": [{"order": "parallel spins", "energy_meV_per_magnetic_atom": 0}, {"order": "spins opposed in 1/3 of the Co–Co pairs at 2.71 Å and 1/3 of the bridged Co–Co pairs at 3.83 Å", "energy_meV_per_magnetic_atom": 33}, {"order": "spins opposed in half of the Co–Co pairs at 2.71 Å and all of the bridged Co–Co pairs at 3.83 Å (0.9 μB on Co)", "energy_meV_per_magnetic_atom": 35}]}, "structure": {"cell": {"a": 3.833}, "sites": [["Sc", "1a", 0, 0, 0], ["Co", "3c", 0, 0.5, 0.5], ["C", "1b", 0.5, 0.5, 0.5]], "relaxed_in": "r²SCAN", "starting_structure": "a calculated one from the Materials Project"}, "ground_state": {"method": "r²SCAN", "program": "dft", "energy_above_hull_meV_per_atom": 84}, "notes_on_the_results": {"notes": ["By their coarse meshes of k-points, the list's energies can be several meV off.", "The opposed moments on Sc are too small to count in the order's name, and over 0.5 μB they would make it ferrimagnetic.", "This is the lowest state found from seven collinear starts. The list's distances and energies, per Co, are from rougher runs with fewer k-points, on the structure relaxed from parallel spins. With the two compared states relaxed and with the full k-points, the best other state lies 20 meV per Co higher. The list leaves out further states, from +37 up."]}}